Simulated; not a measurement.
{"material": "amorphous Sb₂₆Si₇Te₆₇", "family": "selector and phase-change alloys", "design": {"base": "Te", "second": "Si", "second_percent": 7, "third": "Sb", "third_percent": 26, "fourth": null, "fourth_percent": 0}, "nominal_atomic_percent": {"Sb": 26.0, "Si": 7.0, "Te": 67.0}, "method": "One cell of this glass, which learned potentials quenched from the melt and DFT then relaxed. One cell's values scatter about the glass's. The melts were cooled under a load, which was chosen to bring six trial glasses near their measured densities. So fast a quench leaves more disorder than a real glass has, and the composition may really crystallise or unmix. VASP then calculated the cells in r²SCAN+rVV10 at one k-point, without spin. A cell counts as relaxed if no force is over 0.15 eV/Å. A learned potential proposes how the ions follow a strain or a field, and directions in which it slides are pinned. That can leave one cell's modulus a fifth too high. The moduli are Voigt's averages, an upper bound. Neighbours are counted within 0.4 Å of the sum of their covalent radii but not across four-membered rings, and their means are over the atoms. The mean bond length averages each kind of bond's median. The formation energy is from the elements' crystals and molecules, whose runs had their own cutoff and k-meshes, with no correction. The electrons' responses are plain r²SCAN's. The spectrum is of independent electrons on a finer mesh, with the empty bands raised by HSE06's shift. Tauc's line is fitted where α is 100,000 to 400,000 per cm. The index is at 1550 nm, from that spectrum alone. The index leaves out the defects' absorption, below the Tauc gap or under 0.25 eV in r²SCAN. A nearly gapless cell's index can be a fifth from the others'.", "check_against_measurements": {"summary": "Against measurements on chalcogenide films and glasses, this method's mean error, and its root-mean-square error in a change, were: density 3% low and 4% (32 cases, and 1 with no value); Young's modulus 14% low and 20% (32 cases); index 7% high and 11% (18 cases); dielectric constant κ 4% high and 24% (8 cases, and 2 with no value); Tauc gap 22% low and 29% (27 cases). Over amorphous materials of all sorts, they were 1% high and 2% for 50 bond lengths, and 1% high and 13% for 53 coordination numbers. Between like materials the Tauc gap did no better than predicting no change. There were too few cases to judge dielectric constant κ. No formation energy or thermal conductivity was compared.", "properties": {"density": {"bar": "met", "least_change_taken_as_resolved": "10%"}, "Young's modulus": {"bar": "missed, with an error in a change of 20%, against a bar of 13% and 44% for predicting no change", "least_change_taken_as_resolved": "22%"}, "refractive index": {"bar": "missed, with an error in a change of 11%, against a bar of 3.5% and 22% for predicting no change", "least_change_taken_as_resolved": "13%"}, "mean bond length": {"bar": "missed, with an error in a change of 2.7% among films, against a bar of 2% and 22% for predicting no change", "least_change_taken_as_resolved": "4%"}, "mean coordination number": {"bar": "missed, with an error in a change of 13% (15% among films), against a bar of 10% and 69% for predicting no change", "least_change_taken_as_resolved": "17%"}}, "failed": {"Tauc gap, between like materials": "an error in a change of 29%, against a bar of 9% and 24% for predicting no change"}}, "atoms_in_the_cell": {"Sb": 26, "Si": 7, "Te": 67}, "density_g_per_cm3": 5.445, "youngs_modulus_gpa": 18.171, "mean_coordination": 2.6, "mean_bond_length_angstrom": 2.816, "formation_energy_ev_per_atom": 0.02, "refractive_index": 4.325, "tauc_gap_ev": 0.79, "bulk_modulus_gpa": 14.114, "shear_modulus_gpa": 7.068, "electronic_dielectric_constant": 15.561, "hse06_gap_between_levels_at_gamma_ev": 0.968, "failures": [], "structure_from_the_learned_potential": {"cubic_cell_side_angstrom": 15.133, "positions_angstrom": {"Sb": [[13.013, 1.368, 7.241], [7.12, 8.9, 3.961], [8.738, 0.066, 0.198], [11.432, 9.641, 5.458], [8.104, 9.138, 14.778], [3.0, 9.134, 13.274], [14.624, 7.148, 3.696], [14.335, 10.685, 13.301], [6.642, 6.854, 11.566], [7.727, 11.585, 6.966], [6.808, 0.557, 11.973], [13.942, 14.911, 14.948], [5.462, 3.346, 6.935], [3.141, 10.247, 3.726], [5.407, 5.953, 1.61], [9.707, 15.028, 5.547], [0.866, 10.809, 5.463], [14.903, 6.601, 13.033], [4.959, 3.102, 1.011], [10.571, 9.714, 9.224], [5.528, 12.834, 1.95], [0.919, 9.163, 9.823], [10.894, 5.767, 13.487], [9.735, 6.196, 2.218], [3.813, 14.774, 8.43], [13.784, 3.632, 1.329]], "Si": [[7.583, 1.969, 3.307], [1.746, 3.185, 6.994], [11.174, 12.228, 14.353], [13.548, 3.12, 12.578], [1.425, 0.349, 9.27], [13.256, 5.002, 6.516], [2.433, 13.465, 15.029]], "Te": [[2.335, 0.356, 13.517], [12.413, 0.668, 4.397], [6.911, 14.459, 6.764], [7.893, 14.572, 2.965], [12.803, 10.684, 7.771], [5.963, 0.04, 14.612], [10.527, 8.502, 12.718], [15.122, 1.045, 1.984], [9.368, 6.667, 10.777], [14.13, 9.875, 3.363], [8.29, 2.993, 1.14], [4.106, 11.702, 14.46], [2.36, 12.119, 7.976], [2.665, 1.108, 6.014], [3.056, 6.049, 3.253], [0.565, 14.593, 11.478], [14.853, 13.96, 8.257], [8.865, 2.746, 5.311], [11.752, 3.346, 3.303], [11.973, 2.62, 14.521], [2.22, 3.848, 1.71], [4.919, 12.237, 4.683], [11.478, 3.747, 7.702], [7.941, 0.996, 8.824], [9.597, 15.084, 12.263], [4.968, 11.141, 8.816], [12.987, 1.186, 11.041], [5.164, 2.377, 3.702], [0.983, 2.825, 9.374], [14.439, 6.463, 8.168], [12.352, 12.648, 12.198], [4.406, 8.314, 5.287], [3.283, 14.594, 1.994], [7.325, 5.277, 7.951], [5.032, 13.172, 10.702], [4.225, 6.18, 14.07], [7.467, 6.078, 4.06], [9.874, 9.002, 2.61], [0.619, 13.384, 4.265], [13.122, 13.018, 5.051], [4.499, 3.738, 12.788], [6.562, 9.533, 12.363], [7.291, 3.405, 12.478], [3.341, 5.118, 7.165], [14.96, 3.554, 5.292], [5.186, 2.055, 9.467], [0.196, 12.462, 0.494], [1.929, 11.134, 11.574], [0.968, 7.435, 6.162], [8.898, 11.979, 9.477], [13.589, 8.798, 11.162], [12.872, 5.183, 11.28], [11.671, 13.849, 1.131], [0.65, 3.711, 13.53], [8.661, 12.393, 14.143], [0.882, 8.639, 15.049], [9.2, 8.587, 6.992], [9.805, 12.027, 4.913], [5.811, 7.393, 8.887], [10.297, 2.438, 11.102], [12.088, 6.593, 4.914], [12.093, 9.966, 15.074], [12.746, 6.484, 0.433], [8.08, 6.271, 14.938], [5.755, 9.218, 1.469], [2.091, 6.935, 11.175], [10.828, 14.864, 8.184]]}}, "structure_relaxed_by_dft": {"cubic_cell_side_angstrom": 15.373, "positions_angstrom": {"Sb": [[13.27, 1.544, 6.899], [7.311, 9.122, 4.06], [8.914, 0.025, 0.409], [11.71, 9.849, 5.445], [8.184, 9.38, 15.058], [2.996, 8.819, 13.539], [14.826, 7.48, 3.481], [14.572, 10.851, 13.563], [6.514, 7.213, 11.711], [7.995, 11.721, 7.166], [7.005, 0.518, 12.247], [13.949, 15.252, 15.08], [5.407, 3.601, 7.123], [3.253, 10.15, 3.808], [5.547, 6.308, 1.432], [9.768, 15.244, 5.525], [1.017, 10.69, 5.61], [14.897, 6.692, 13.336], [5.528, 3.405, 0.928], [10.89, 9.604, 9.247], [5.397, 13.032, 1.873], [0.964, 9.367, 10.106], [10.915, 5.984, 13.565], [9.701, 6.367, 2.13], [3.732, 14.819, 8.666], [14.062, 3.708, 1.146]], "Si": [[7.516, 1.994, 3.534], [1.703, 3.118, 7.167], [11.42, 12.402, 14.651], [13.456, 3.223, 12.756], [1.285, 0.098, 9.507], [13.607, 5.138, 6.481], [2.39, 13.833, 15.342]], "Te": [[2.746, 0.227, 13.566], [12.412, 0.881, 4.193], [7.236, 14.565, 7.054], [7.813, 14.843, 3.154], [13.142, 10.534, 7.789], [6.175, 0.033, 14.884], [10.486, 8.697, 12.825], [15.285, 1.173, 1.794], [9.221, 6.981, 10.877], [14.512, 10.275, 3.46], [8.453, 3.067, 1.443], [3.721, 11.724, 15.27], [2.841, 12.002, 8.234], [2.829, 1.124, 6.22], [3.229, 6.221, 3.285], [0.6, 14.869, 11.882], [15.045, 13.581, 8.859], [8.725, 2.667, 5.589], [12.062, 3.5, 3.367], [11.989, 2.76, 14.795], [2.445, 4.429, 1.116], [4.827, 12.339, 4.622], [11.786, 3.878, 7.634], [8.698, 0.79, 9.041], [9.764, 15.276, 12.764], [5.386, 11.445, 9.306], [12.992, 1.265, 11.226], [5.111, 2.651, 3.617], [0.517, 2.508, 9.316], [14.906, 6.591, 8.067], [12.648, 12.938, 12.544], [4.621, 8.251, 5.363], [3.316, 15.062, 1.947], [7.137, 5.724, 7.938], [4.958, 13.487, 11.19], [3.786, 5.753, 14.364], [7.418, 6.256, 3.871], [9.975, 9.123, 2.536], [1.159, 13.453, 4.801], [14.181, 13.835, 6.142], [4.774, 3.592, 11.743], [6.531, 9.828, 12.71], [7.378, 3.417, 12.716], [3.155, 5.101, 7.8], [15.289, 3.557, 5.317], [5.359, 1.968, 9.517], [0.085, 12.942, 0.45], [2.059, 11.127, 12.01], [1.115, 7.208, 5.813], [9.335, 11.965, 9.623], [13.822, 9.012, 11.357], [12.812, 5.314, 11.424], [11.911, 13.968, 1.244], [0.357, 3.686, 13.667], [8.889, 12.654, 14.48], [0.734, 8.602, 15.251], [9.56, 8.59, 6.959], [9.992, 12.178, 5.061], [5.674, 7.806, 9.045], [10.36, 2.33, 11.32], [12.438, 6.721, 4.842], [12.246, 10.088, 15.249], [12.891, 6.637, 0.19], [8.055, 6.456, 15.047], [6.015, 9.709, 1.605], [2.125, 7.082, 11.422], [11.167, 15.113, 8.192]]}}, "run_times": ["melt and quench on a learned NEP in LAMMPS, and an anneal on PET-MAD-S 1.6, 6 runs (100 atoms): 786 to 1,069 s each on 4 vCPUs (AMD EPYC, Intel Xeon).", "r²SCAN+rVV10 relaxation in VASP, 5 runs (100 atoms): 1,194 to 3,934 s each on 16 vCPUs (AMD EPYC, Intel Xeon).", "r²SCAN response to a field in VASP, with no result, 2 runs: 127 to 180 s each on 16 vCPUs (AMD EPYC).", "r²SCAN+rVV10 elastic constants in VASP, 5 runs (100 atoms): 1,015 to 2,028 s each on 16 vCPUs (AMD EPYC, Intel Xeon).", "HSE06 levels in VASP, 3 runs (100 atoms): 156 to 267 s each on 16 vCPUs (AMD EPYC, Intel Xeon).", "r²SCAN optical spectrum in VASP, 3 runs (100 atoms): 754 to 1,086 s each on 16 vCPUs (AMD EPYC, Intel Xeon).", "r²SCAN response to a field in VASP (100 atoms): 9,425 s on 16 vCPUs (AMD EPYC).", "r²SCAN+rVV10 force constants in VASP (100 atoms): 1,157 s on 16 vCPUs (AMD EPYC)."]}